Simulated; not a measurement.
{"formula": "NaCeSn", "space_group": "P6_3/mmc", "property": "Bader charges", "method": {"name": "r²SCAN, with Bader's analysis of the density", "program": "our DFT code", "known_error": "In our tests on over 100 crystals, our DFT code's and VASP's mean charges of an element differed by 0.01 e in the median, and by about 0.3 e at most, in perchlorates, where our DFT code's match a calculation with all the electrons."}, "notes": ["A Bader charge is not an oxidation state: in a salt it's usually smaller, and in an alloy it also counts how the atoms share the space.", "Our own script averages the atoms' charges, and gives any maximum of the density on a bond between two like atoms of a non-metal or metalloid to those atoms.", "Electrons between the atoms, as in an electride, count as an atom's unless the density has a maximum there.", "The values leave out spin–orbit coupling.", "The remaining notes are on the crystal's structure and ground state.", "r²SCAN leaves the 4f electron of trivalent Ce at the Fermi level, which can make an insulator a metal. A partly filled 4f shell has several states in r²SCAN, and a calculation can end in one that is up to 0.1 eV per atom above the lowest.", "r²SCAN can give a metal moments that are too large, or that the real one lacks, and can choose the wrong order."], "caution": "The crystal's structure or ground state is in some doubt; see the notes after the results.", "values": {"mean_charges_e": {"Na": 0.75, "Ce": 1.27, "Sn": -2.02}, "mean_basin_volumes_Å3": {"Na": 10.9, "Ce": 27.1, "Sn": 51.1}}, "structure": {"cell": {"a": 5.564, "c": 6.643}, "sites": [["Na", "2a", 0, 0, 0], ["Ce", "2c", "1/3", "2/3", 0.25], ["Sn", "2d", "1/3", "2/3", 0.75]], "relaxed_in": "r²SCAN", "starting_structure": "a calculated one from the Open Quantum Materials Database"}, "ground_state": {"method": "r²SCAN", "program": "our DFT code", "energy_above_hull_meV_per_atom": 0, "magnetic_order": "antiferromagnetic", "kind_of_order_is_decided_in_this_method": false}, "notes_on_the_results": {"notes": ["The remaining notes are on the crystal's structure and ground state.", "The magnetic order is undecided, since the lowest states are too close to rank with confidence."]}, "run_times": {"this_property": ["Our DFT code, r²SCAN single point with Bader charges (12 atoms, 270 k-points, spin-polarised): 6.7 min on 16 vCPUs (Intel Xeon)."]}}